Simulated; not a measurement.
{"formula": "Ag4Ir6O19", "space_group": "Imm2", "property": "magnetic ground state among collinear orders", "method": {"name": "r²SCAN", "program": "dft", "known_error": "On oxides and halides that come out as metals without a U in our tests, it told rightly whether a magnet has a net moment or is an antiferromagnet in 25 of 44, and gave moments to 32 of 38 that have no magnetic order. Its competing phases and elements may have used any of our builds. Put on one zero, their energies agreed within 0.13 meV per atom in nine of ten, but about one magnetic run in fifty ended in another state."}, "notes": ["The moments are spins alone, and a site's is that within a sphere whose radius is about 0.4 of its atom's shortest bond.", "A label such as Ag2 counts that element's sites, in the structure's order.", "The values with spin–orbit coupling rest on a further run, with no atom moved and the spins started along c. All the others leave it out.", "Without a U, r²SCAN can turn an insulating oxide or halide with moments into a metal.", "r²SCAN can give a metal moments that are too large, or that the real one lacks, and can choose the wrong order."], "caution": "Some of these results are doubtful; see the notes after them.", "structure": {"cell": {"a": 9.248, "b": 9.358, "c": 9.304}, "sites": [["Ag", "4c", 0.3299, 0, 0], ["Ag", "4d", 0, 0.3368, 0.1998], ["Ir", "2a", 0, 0, 0.1993], ["Ir", "2a", 0, 0, 0.5216], ["Ir", "4c", 0.3384, 0, 0.3614], ["Ir", "4d", 0, 0.1642, 0.8555], ["O", "2b", 0, 0.5, 0.0039], ["O", "2b", 0, 0.5, 0.3517], ["O", "2b", 0, 0.5, 0.7231], ["O", "4c", 0.1347, 0, 0.8602], ["O", "4c", 0.2024, 0, 0.5124], ["O", "4c", 0.2075, 0, 0.1974], ["O", "4d", 0, 0.1362, 0.3571], ["O", "4d", 0, 0.1539, 0.654], ["O", "4d", 0, 0.1591, 0.0628], ["O", "8e", 0.154, 0.297, 0.8583]], "relaxed_in": "r²SCAN", "starting_structure": "a calculated one from the Alexandria database"}, "values": {"magnetic_order": "antiferromagnetic", "kind_of_order_is_decided_in_this_method": false, "net_moment_μB_per_formula_unit": 0.0, "site_moments_μB": {"Ag2": [0.18, -0.18], "Ag1": [0.11, -0.11], "Ir4": [0.06, -0.06], "Ir3": [0.04, -0.04], "O2": [0.23, -0.23], "O1": [0.13, -0.13], "O4": [0.04, -0.04], "O9": [0.03, -0.03]}, "with_spin_orbit": {"sizes_of_spin_moments_μB": {"Ag": 0.12, "O": {"from": 0.0, "to": 0.18}}}, "without_it_on_the_same_k_points": {"sizes_of_spin_moments_μB": {"Ag": 0.15, "O": {"from": 0.01, "to": 0.24}}}}, "ground_state": {"method": "r²SCAN", "program": "dft", "energy_above_hull_meV_per_atom": 82}, "notes_on_the_results": {"notes": ["By their coarse meshes of k-points, the list's energies can be several meV off.", "The crystal's relaxation began in space group I23 with 29 atoms in the primitive cell, and didn't keep that symmetry.", "The magnetic order is undecided, since the orders that were compared may have ended in different structures or states. The values are for the one that ends lowest. Spins are parallel out to 3.55 Å, and opposed in half of the Ag1–Ag2 pairs at 4.76 Å and in all of the Ag1–Ag1 pairs at 6.10 Å. The spins form (1 −1 0) layers 2.2 to 4.4 Å apart, two up and two down.", "This is the lowest state found from 19 collinear starts. The list's distances and energies, per Ag, are from rougher runs with fewer k-points, on one structure from earlier in the search, far from the final one. With the two compared states relaxed and with the full k-points, this state lies 175 meV per Ag below the state whose large O spins are parallel.", "This order ends lower than any in the list, after a relaxation that shifts atoms by up to 1.22 Å.", "A start with parallel spins that is relaxed from this order's structure ends 0.6 meV per Ag above it. So the larger difference holds a change of structure, and isn't only a coupling of the spins.", "The spins lie far apart for so large a coupling. So the final difference probably comes from a distortion or a state that only one of the orders reached."]}}